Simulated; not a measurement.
{"defect": "N in place of O", "place": "1.1 Å from the electrode's outer plane at interface 1", "stack": "amorphous Al₂O₃ between Pt(111) electrodes", "series": ["N in place of O, in a stack of amorphous Al₂O₃ between Pt(111) electrodes, by its depth", "Impurities in place of O at interface 1, in a stack of amorphous Al₂O₃ between Pt(111) electrodes, by the element", "N in place of O at the interface, for amorphous Al₂O₃ between electrodes, by the electrode"], "model": "The clean cell has 220 atoms and an area of 101 Å², with sides of 10.0 and 10.0 Å. It repeats the electrode and the oxide with no vacuum, so it's a shorted capacitor with two interfaces, whose outer planes of metal are 18.4 Å apart. The electrode is 5 atomic planes of fcc Pt(111). It has r²SCAN's lattice. The oxide has its exact formula, with no further oxygen for the electrode. So thin a glass lies partly in layers along the electrodes. In r²SCAN this glass's bands lie about 0.5 eV lower in its middle than near its faces, which a charged defect feels, and which the given edges average out. The learned potential PET-MAD melted the oxide and cooled it over 19 ps to its bulk's density, with springs that kept the electrode whole and the layers from mixing. r²SCAN took the lowest of 3 such stacks, tried 14 local disturbances on it (none of the last round lowered it by over 0.06 eV), and relaxed its atoms and period. It is one model, and a real interface has many structures. A barrier comes from a straight line through the oxide's inner potentials, extended towards the metal, though in a glass they can bend. ", "method": "Plane-wave PAW DFT, with waves that fade out about a cutoff of 510 eV and end at 561, a shifted 2×2×1 k-mesh and 0.2 eV of Gaussian smearing, extrapolated to none. The meta-GGA r²SCAN relaxed all the atoms. The screened hybrid HSE06, the meta-GGA LAK and the GGA PBEsol are single points on its structures. Each functional's last run had a search for lower electronic states, and a free spin unless a note says otherwise. A hybrid gives the oxide the widest gap of these, and is the least suited to the metal. The learned potential PET-MAD relaxed 14 starts at this site. r²SCAN relaxed 3 of the resulting forms. Before r²SCAN's lowest form was chosen, another learned potential relaxed 64 distortions of the best so far, and r²SCAN relaxed 3 of the new forms that it gave. The lattice is the clean stack's. Every formation energy includes r²SCAN's step to a 4×4×1 mesh, which is +0.07 eV. The oxide's band edges are its bulk's in the same functional, lined up by the potential at its inner atoms. A glass's lie in the tails of its bands. The cell is neutral, so any charge on the defect comes from the electrodes, whose Fermi level sets it. Every value is for this cell's 9.9 × 10¹³ defects per cm², with no correction to a lone defect. Inside the oxide that density favours smaller charges, lowers a positive defect's levels and raises a negative one's. No value has vibrations or temperature.", "known_errors": "Against 10 measured barriers for electrons, in stacks with stoichiometric interfaces, HSE06 was 1.34 eV off on average (42% of their size), mostly too low. That failed our check, as it did no better between like cases than predicting no change. Against 8 measured barriers for electrons, in stacks with oxidised interfaces, HSE06 was 0.80 eV off on average (25% of their size), mostly too low. That failed our check, as it did no better between like cases than predicting no change. A defect's shift of the barrier had the measured sign in 9 of 9 cases in HSE06, as a median over sites, though 7 of those medians were under 0.1 eV. No formation energy or size of a shift was checked. Where this model's barriers differ from a real gate's, a defect inside the oxide can take another charge there, and its energy differs by about its charge times that. In r²SCAN, doubling the cell's area (at one k-point) lowered the formation energies of charged defects inside the oxide by 0.07 to 0.21 eV in HfO₂ (four cases, averaging 3.5% of their mean size) and by 0.4 to 0.5 eV in SiO₂ (three, 23%). It moved two in amorphous Al₂O₃ by −0.1 and +0.7 eV, the second of which had rebuilt the small cell's glass, and two at an interface by up to 0.06 eV. A harder search, from other random starts, agreed within 0.02 eV in 22 of 23 sampled cases, and lowered one O vacancy in a glass by 1.4 eV (23%). Both used only PET-MAD. Further starts from another learned potential lowered 5 of 50 cases by over 0.1 eV, by a median of 0.4 eV (19%) and up to 4.8, and the method says whether this case had those. No search annealed, so a lower form can still be missed, above all in a glass.", "notes": ["In r²SCAN the bonding also changed over 5 Å from the defect (O113–Al200 and Al80–O113), which is particular to this model, and the bands' shifts include that dipole.", "The barrier's shift is this form's, and not the defect's in general. In r²SCAN another form is 0.09 eV higher, and at this cell's density shifts it by −0.35 eV instead of +0.01.", "The defect's forces on r²SCAN's structure reach 0.9 eV/Å in HSE06, so a relaxation of its own would lower that energy.", "With a free spin HSE06 makes a false magnet of this electrode (0.50 μB on its average atom), so its values here have no spin.", "With a free spin LAK makes a false magnet of this electrode (0.47 μB on its average atom), so its values here have no spin."], "conventions": "A formation energy exchanges atoms with N₂ molecules and O₂ molecules. Edges and peaks count from the Fermi level, and the near atoms' places from the defect, with z rising through the oxide from interface 1 to 2. The barrier runs from the Fermi level to the oxide's conduction edge. The bands' shift fades towards a far electrode because the two are shorted. The barrier's shift follows that of the bands back to the nearer interface, and a positive one raises the electrode's effective work function. A peak is one in the density of Kohn–Sham states on the oxide's atoms near the defect, between −5 and +2.8 eV, and isn't a charge transition level. An orbital of both spins that lay wholly on those atoms would count as two states.", "the_site_in_the_clean_stack_in_r²SCAN": [{"atom": "O151", "bonds_angstrom": ["Al 1.86", "Al 1.86", "Pt 2.13"], "bader_charge": -1.46}], "electron_barrier_of_the_clean_interface_eV": {"HSE06": 3.08, "LAK": 2.68, "r²SCAN": 2.67, "PBEsol": 2.15}, "agreement_of_the_functionals": {"formation_energy": "the same sign in all, with a spread of 0.69 eV, or 18% of its mean size", "shift_of_the_barrier": "within 0.02 eV of zero in some, with a spread of 0.05 eV"}, "relaxed_structure": {"r²SCAN": {"bonds_angstrom": {"N221": {"Al149": 1.92, "Pt73": 1.96, "Pt62": 1.97, "Pt74": 2.02}}, "new_bonds_between_host_atoms_angstrom": {"O113–Al200": 2.05}, "broken_bonds_angstrom": {"Pt69–O213": 2.66, "Al80–O113": 2.57, "Al96–O158": 2.55}, "largest_move_of_a_host_atom_angstrom": {"within 5 Å": 0.4, "beyond": 0.45}, "near_atoms_angstrom": {"N221": [0.0, 0.0, 0.0], "Al149": [0.61, 0.43, 1.77], "Pt73": [-1.34, -1.16, -0.84], "Pt62": [1.49, -0.47, -1.2], "Pt74": [-0.48, 1.51, -1.26], "O175": [-0.71, 2.06, 1.66], "O153": [1.74, -0.91, 2.13], "O118": [1.78, 1.74, 1.63], "Pt61": [0.65, -3.1, -1.15], "O189": [-0.32, 0.27, 3.35], "Pt63": [2.25, 2.26, -1.35], "Al211": [-2.35, 2.41, 0.84], "Pt70": [-3.22, 0.93, -1.16], "Pt60": [-0.1, 0.0, -3.56], "Al96": [-1.66, 1.29, 2.96], "O114": [-3.05, 1.1, 1.92], "Al107": [3.47, 1.52, 1.01]}}}, "other_minima_without_the_electronic_search": {"r²SCAN": [{"eV_higher": 0.05, "bonded_to": "two Al and one Pt"}, {"eV_higher": 0.09, "bonded_to": "three Pt and one Al"}]}, "electrons": {"HSE06": {"oxide_edges_nearest_the_defect_in_the_clean_stack_eV": {"valence": -2.36, "conduction": 3.08}, "those_edges_as_the_layer_of_defects_shifts_them_eV": {"valence": -2.48, "conduction": 2.95}, "peaks_that_it_adds_in_that_gap": "none found", "bader_electrons_gained_by_the_electrode": 0.01, "bader_charges": {"N221": -1.04, "Al149": 2.56, "Pt73": 0.16, "Pt62": 0.2, "Pt74": 0.14}, "their_changes_from_the_clean_stack": {"Al149": -0.01, "Pt73": -0.09, "Pt62": 0.33, "Pt74": 0.21}, "shift_of_the_oxide's_bands_eV_by_distance_from_that_interface": {"4 Å": -0.12, "7 Å": -0.02, "9 Å": 0.0, "12 Å": 0.0, "15 Å": 0.0}}, "LAK": {"oxide_edges_nearest_the_defect_in_the_clean_stack_eV": {"valence": -1.8, "conduction": 2.68}, "those_edges_as_the_layer_of_defects_shifts_them_eV": {"valence": -1.93, "conduction": 2.55}, "peaks_that_it_adds_in_that_gap": [{"eV": 0.77, "state": "empty", "states_on_the_near_atoms": 0.4, "mostly_on": ["N221"]}], "bader_electrons_gained_by_the_electrode": -0.03, "bader_charges": {"N221": -1.12, "Al149": 2.58, "Pt73": 0.17, "Pt62": 0.2, "Pt74": 0.16}, "their_changes_from_the_clean_stack": {"Al149": 0.0, "Pt73": -0.09, "Pt62": 0.33, "Pt74": 0.22}, "shift_of_the_oxide's_bands_eV_by_distance_from_that_interface": {"4 Å": -0.12, "7 Å": -0.03, "9 Å": 0.0, "12 Å": 0.0, "15 Å": -0.01}}, "r²SCAN": {"oxide_edges_nearest_the_defect_in_the_clean_stack_eV": {"valence": -1.71, "conduction": 2.67}, "those_edges_as_the_layer_of_defects_shifts_them_eV": {"valence": -1.82, "conduction": 2.56}, "peaks_that_it_adds_in_that_gap": [{"eV": 0.77, "state": "empty", "states_on_the_near_atoms": 0.4, "mostly_on": ["N221"]}], "bader_electrons_gained_by_the_electrode": -0.02, "bader_charges": {"N221": -1.07, "Al149": 2.57, "Pt73": 0.14, "Pt62": 0.19, "Pt74": 0.13}, "their_changes_from_the_clean_stack": {"Al149": 0.0, "Pt73": -0.09, "Pt62": 0.33, "Pt74": 0.2}, "spin_on_the_near_atoms_muB": 0.0, "shift_of_the_oxide's_bands_eV_by_distance_from_that_interface": {"4 Å": -0.11, "7 Å": -0.02, "9 Å": 0.01, "12 Å": 0.01, "15 Å": 0.0}}, "PBEsol": {"oxide_edges_nearest_the_defect_in_the_clean_stack_eV": {"valence": -1.46, "conduction": 2.15}, "those_edges_as_the_layer_of_defects_shifts_them_eV": {"valence": -1.55, "conduction": 2.07}, "peaks_that_it_adds_in_that_gap": [{"eV": 0.7, "state": "empty", "states_on_the_near_atoms": 0.4, "mostly_on": ["N221"]}], "bader_electrons_gained_by_the_electrode": -0.04, "bader_charges": {"N221": -1.02, "Al149": 2.51, "Pt73": 0.13, "Pt62": 0.17, "Pt74": 0.12}, "their_changes_from_the_clean_stack": {"Al149": 0.0, "Pt73": -0.08, "Pt62": 0.31, "Pt74": 0.19}, "spin_on_the_near_atoms_muB": 0.0, "shift_of_the_oxide's_bands_eV_by_distance_from_that_interface": {"4 Å": -0.08, "7 Å": 0.0, "9 Å": 0.02, "12 Å": 0.01, "15 Å": 0.0}}}, "run_times": ["search of the defect's forms with the learned potential PET-MAD (220 atoms): 151 s on 16 vCPUs (AMD EPYC).", "relaxation with r²SCAN, 7 runs (220 atoms): 62 to 1,128 s each on 16 vCPUs (AMD EPYC, Intel Xeon, Intel Xeon 6975P-C, Intel Xeon Platinum 8488C).", "single point with r²SCAN, 2 runs (220 atoms): 952 to 1,338 s each on 16 vCPUs (AMD EPYC, Intel Xeon).", "relaxations with a learned potential, and not DFT (220 atoms): 14 s on one shared H100.", "single point with r²SCAN (220 atoms): 96 s on 32 vCPUs (AMD EPYC).", "single point with r²SCAN (220 atoms): 12 s on one H100.", "relaxation with r²SCAN (220 atoms): 17 s on one H100.", "single point with HSE06, 2 runs (220 atoms): 48 to 254 s each on one H200.", "single point with HSE06 (220 atoms): 48 s on one H100.", "single point with LAK, 2 runs (220 atoms): 263 to 2,318 s each on 16 vCPUs (AMD EPYC).", "single point with LAK (220 atoms): 18 s on one H100.", "single point with PBEsol (220 atoms): 313 s on 16 vCPUs (AMD EPYC).", "single point with PBEsol (220 atoms): 23 s on one H100."]}